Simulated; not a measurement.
{"material": "amorphous SiO₂/largely crystalline HfO₂ with an oxide layer of 75% Mg and 25% Ta", "family": "dipole layers between amorphous silica and largely crystalline hafnia", "design": {"dopant": "Mg", "codopant": "Ta", "share": 25}, "added_cations_1e14_per_cm2": {"Mg": 5.44, "Ta": 1.81}, "method": "Learned potentials made this structure. NEP89 quenched the two films, and PET-MAD relaxed them, and then, with every mass set to 25 u, melted the middle of the stack at 5000 K, held it at 3200 K for 4.5 ps, cooled it to 1400 K in 9 ps and then to 100 K, and relaxed it. r²SCAN at 500 eV (PAW, Γ point, dipole correction) then relaxed it for up to 12 steps, towards 0.12 eV/Å. Atoms tagged 0 stayed where the potentials put them, and those tagged 2 moved as one body. The undoped stacks' and crystalline oxides' values were calculated beforehand in the DFT code, with the same PAW files. A threshold shift is the vacuum step of a blank, which is the same stack with a layer of HfO₂, less this stack's.", "check_against_measurements": "This method missed its check: for six elements, differences between mean shifts were 0.32 V off, where 0.25 was allowed and predicting no change gives 0.44. That supports a large change's direction, and not its size. The other quantities are unchecked.", "limits": "There is no silicon channel, gate metal or fixed charge, and the layer was put at the interface by hand. The potentials have no explicit long-range electrostatics. PET-MAD's energies favour large dipoles more than r²SCAN's do, so it probably exaggerates differences between layers. The slab's free faces can set its gap. The melt's height is fixed by an assumed volume for each oxide, which the added thickness mostly repeats.", "note": "This is one small glass. Its step scatters from glass to glass by 0.6 to 1.2 V, depending on the layer, so only the mean of many is a prediction. A state's shares are as the DFT code divides it among the atoms, and another division would give other shares.", "zero_of_the_shifts": "The blank only adds HfO₂ to HfO₂, which should shift nothing, yet its vacuum step lies 0.26 ± 0.05 V from that of the stack with no layer, for an unknown cause. So the zero of these shifts is unsure by about that much, and those from the blank were mostly more negative than the measured ones.", "threshold_shift_of_all_cells_V": {"mean": -0.267, "standard_error": 0.081, "cells": 128, "mean_from_the_stack_with_no_layer": -0.003}, "r2SCAN": {"vacuum_step_hafnia_less_silica_eV": -1.5, "slab_gap_eV": 4.282, "highest_filled_state_shares": {"O": 0.96, "Si": 0.01, "Hf": 0.01, "Ta": 0.02, "Mg": 0.01}, "lowest_empty_state_shares": {"O": 0.39, "Si": 0.0, "Hf": 0.58, "Ta": 0.02, "Mg": 0.0}, "threshold_shift_V": -0.085, "largest_force_left_eV_per_angstrom": 0.098, "dopants": {"Mg": {"effective_coordination_number": 4.27, "oxygen_bond_angstrom": 2.024, "share_of_its_oxygens_on_Si": 0.37, "share_of_its_oxygens_on_Hf": 0.58}, "Ta": {"effective_coordination_number": 4.35, "oxygen_bond_angstrom": 1.887, "share_of_its_oxygens_on_Si": 0.11, "share_of_its_oxygens_on_Hf": 0.67}}, "Si_O_Si_bridges": 43, "oxygens_on_one_Si": 10, "O_O_bonds": 0}, "structure_from_the_learned_potentials": {"cell_angstrom": [10.5, 10.5, 29.0], "elements": "O O Si O O O O Si O O O Si O O O Si O Si Si O O O O O O O Si O Si Si O O O Si O O Si O Si O Si O O O O Si O O Si O Si O O O O Si O O Si O O Si Si O O Si Si O Si Si O O O Hf O Hf O Hf Hf Hf Hf Hf O O O O O Hf O O O O O O O Hf O Hf O Hf O Hf O O Hf O Hf O Hf O O O Hf O O O O Hf O O O O O Hf O Hf Hf O O O Hf O Hf O O O O Hf O Hf O O O O Ta O Mg O O Mg O Ta O O Mg Mg Mg O O O O Mg O", "tags": "0111011001111001111101001101100101010000011001100000110001111011000011011112221212222212111212112221222111221211112221221212112112111111222221211111111111111111111", "positions_angstrom": [[8.967, 6.445, 8.505], [6.952, 0.343, 17.524], [2.235, 2.868, 11.897], [5.098, 6.678, 10.119], [9.405, 0.626, 8.391], [8.405, 8.188, 13.305], [9.514, 4.938, 10.697], [9.169, 3.607, 6.636], [5.308, 5.463, 5.677], [4.277, 4.718, 15.006], [7.691, 0.926, 12.989], [7.725, 7.128, 12.275], [3.611, 7.852, 11.924], [7.286, 8.563, 8.269], [1.901, 3.538, 7.918], [0.714, 0.25, 12.377], [8.049, 0.301, 10.501], [2.025, 4.374, 9.29], [9.453, 10.394, 9.816], [2.777, 9.507, 9.997], [4.008, 9.13, 7.758], [3.61, 4.726, 9.463], [6.119, 5.39, 8.11], [0.86, 5.498, 9.178], [4.389, 10.391, 11.808], [8.206, 2.935, 11.302], [3.455, 10.267, 8.753], [8.022, 5.542, 12.579], [3.166, 9.333, 11.559], [6.698, 5.622, 6.558], [3.082, 10.198, 5.596], [0.106, 0.281, 10.864], [2.336, 0.606, 7.929], [7.55, 1.48, 11.508], [7.866, 4.524, 6.211], [1.31, 1.75, 12.536], [9.377, 0.523, 6.764], [7.292, 7.122, 6.202], [1.704, 3.716, 6.315], [3.676, 7.601, 5.462], [1.979, 0.696, 6.334], [1.87, 9.624, 12.434], [6.112, 7.359, 12.487], [3.804, 6.419, 7.642], [4.608, 0.813, 9.276], [3.446, 5.054, 13.708], [6.059, 1.846, 11.094], [8.884, 2.026, 6.312], [8.414, 7.812, 9.179], [9.402, 3.874, 8.221], [4.685, 5.792, 8.833], [0.396, 0.261, 6.187], [1.565, 3.582, 10.629], [2.369, 3.876, 13.212], [2.661, 4.949, 5.752], [9.754, 5.168, 9.126], [0.123, 4.007, 5.954], [9.646, 3.556, 13.245], [8.012, 1.117, 16.578], [4.289, 5.441, 12.39], [7.92, 7.442, 10.685], [7.172, 8.71, 6.635], [8.855, 4.239, 12.003], [3.612, 2.318, 11.339], [8.358, 9.813, 6.266], [4.127, 9.036, 6.141], [3.829, 6.07, 6.059], [2.122, 2.226, 5.758], [4.814, 6.817, 11.71], [4.66, 1.207, 10.865], [5.762, 9.239, 5.969], [9.637, 8.832, 9.431], [9.133, 1.766, 17.624], [8.744, 6.004, 16.226], [2.113, 2.337, 17.916], [3.872, 9.405, 22.003], [0.37, 5.524, 23.483], [2.119, 1.568, 23.106], [3.637, 8.445, 18.269], [7.367, 4.161, 22.013], [5.667, 5.347, 19.262], [2.12, 6.82, 23.111], [9.11, 5.571, 21.532], [7.372, 7.969, 23.538], [9.108, 0.32, 21.52], [0.37, 7.966, 23.534], [3.676, 9.637, 19.906], [0.369, 4.158, 22.008], [7.129, 6.662, 18.632], [2.025, 10.083, 17.75], [7.286, 1.626, 19.782], [5.623, 8.29, 21.722], [5.6, 9.972, 14.783], [2.119, 5.57, 21.528], [9.18, 4.583, 17.682], [0.382, 8.732, 18.158], [7.367, 2.716, 23.536], [7.369, 9.407, 22.003], [9.116, 3.044, 21.72], [8.96, 5.597, 19.412], [9.119, 8.29, 21.719], [0.368, 9.406, 22.005], [7.364, 0.274, 23.478], [0.389, 4.646, 19.711], [7.473, 8.602, 17.908], [0.421, 9.766, 19.907], [9.115, 1.57, 23.106], [5.618, 3.044, 21.722], [2.164, 0.784, 19.444], [5.621, 5.573, 21.53], [4.107, 1.516, 19.36], [9.572, 7.167, 18.328], [0.173, 3.115, 17.83], [5.461, 4.258, 17.635], [3.871, 0.271, 23.476], [2.121, 3.041, 21.717], [0.37, 2.714, 23.529], [8.997, 0.68, 19.471], [5.617, 0.321, 21.518], [3.87, 7.965, 23.534], [7.384, 4.444, 19.938], [2.12, 8.291, 21.719], [7.436, 9.507, 19.87], [5.621, 6.82, 23.116], [5.329, 2.488, 14.02], [5.919, 3.697, 15.661], [5.618, 1.567, 23.106], [7.267, 5.127, 15.427], [3.785, 4.302, 19.789], [0.362, 0.273, 23.476], [5.796, 0.416, 19.365], [8.583, 0.098, 15.451], [2.256, 5.623, 19.364], [9.194, 9.753, 17.974], [8.133, 7.911, 16.122], [0.261, 1.818, 19.503], [7.366, 5.524, 23.494], [9.118, 6.821, 23.115], [3.866, 2.713, 23.536], [3.87, 4.157, 22.01], [2.117, 0.318, 21.523], [1.806, 5.257, 17.349], [3.87, 5.523, 23.485], [1.774, 7.517, 18.964], [1.719, 6.604, 15.935], [10.467, 5.637, 15.306], [0.592, 3.95, 14.415], [0.449, 2.627, 15.866], [4.136, 6.703, 19.097], [9.086, 1.677, 14.151], [10.262, 0.022, 13.623], [4.638, 1.023, 14.92], [5.492, 9.045, 18.071], [7.543, 2.376, 15.687], [3.994, 2.976, 18.101], [1.81, 1.196, 16.258], [7.239, 9.751, 13.882], [2.834, 0.734, 14.764], [3.169, 7.619, 16.465], [0.539, 8.134, 16.078], [2.335, 6.166, 14.202], [9.632, 8.992, 14.812], [4.77, 1.972, 16.552]]}, "structure_after_r2SCAN": {"cell_angstrom": [10.5, 10.5, 29.0], "elements": "O O Si O O O O Si O O O Si O O O Si O Si Si O O O O O O O Si O Si Si O O O Si O O Si O Si O Si O O O O Si O O Si O Si O O O O Si O O Si O O Si Si O O Si Si O Si Si O O O Hf O Hf O Hf Hf Hf Hf Hf O O O O O Hf O O O O O O O Hf O Hf O Hf O Hf O O Hf O Hf O Hf O O O Hf O O O O Hf O O O O O Hf O Hf Hf O O O Hf O Hf O O O O Hf O Hf O O O O Ta O Mg O O Mg O Ta O O Mg Mg Mg O O O O Mg O", "tags": "0111011001111001111101001101100101010000011001100000110001111011000011011112221212222212111212112221222111221211112221221212112112111111222221211111111111111111111", "positions_angstrom": [[8.967, 6.445, 8.505], [6.786, 0.254, 17.42], [2.135, 2.828, 11.88], [5.063, 6.683, 10.12], [9.405, 0.626, 8.391], [8.321, 8.269, 13.225], [9.521, 5.002, 10.704], [9.169, 3.607, 6.636], [5.308, 5.463, 5.677], [4.072, 4.75, 15.014], [7.751, 1.073, 12.938], [7.646, 7.175, 12.239], [3.526, 7.828, 11.907], [7.286, 8.563, 8.269], [1.901, 3.538, 7.918], [0.654, 0.242, 12.401], [7.974, 0.394, 10.453], [2.02, 4.373, 9.285], [9.39, 10.422, 9.827], [2.764, 9.51, 9.988], [4.008, 9.13, 7.758], [3.606, 4.72, 9.462], [6.119, 5.39, 8.11], [0.86, 5.498, 9.178], [4.422, 10.326, 11.792], [8.091, 3.068, 11.18], [3.455, 10.267, 8.753], [7.977, 5.604, 12.559], [3.144, 9.326, 11.547], [6.698, 5.622, 6.558], [3.082, 10.198, 5.596], [0.022, 0.288, 10.902], [2.336, 0.606, 7.929], [7.507, 1.595, 11.459], [7.866, 4.524, 6.211], [1.145, 1.784, 12.557], [9.377, 0.523, 6.764], [7.292, 7.122, 6.202], [1.704, 3.716, 6.315], [3.676, 7.601, 5.462], [1.979, 0.696, 6.334], [1.857, 9.674, 12.409], [6.036, 7.365, 12.473], [3.804, 6.419, 7.642], [4.608, 0.813, 9.276], [3.318, 5.062, 13.66], [5.973, 1.9, 11.153], [8.884, 2.026, 6.312], [8.414, 7.812, 9.179], [9.402, 3.874, 8.221], [4.685, 5.792, 8.833], [0.396, 0.261, 6.187], [1.53, 3.561, 10.597], [2.29, 3.853, 13.169], [2.661, 4.949, 5.752], [9.754, 5.168, 9.126], [0.123, 4.007, 5.954], [9.549, 3.577, 13.183], [7.817, 1.084, 16.487], [4.222, 5.436, 12.384], [7.84, 7.452, 10.65], [7.172, 8.71, 6.635], [8.784, 4.303, 11.96], [3.469, 2.166, 11.346], [8.358, 9.813, 6.266], [4.127, 9.036, 6.141], [3.829, 6.07, 6.059], [2.122, 2.226, 5.758], [4.747, 6.811, 11.703], [4.627, 1.173, 10.87], [5.762, 9.239, 5.969], [9.601, 8.852, 9.48], [8.921, 1.753, 17.54], [8.566, 5.948, 16.116], [1.931, 2.256, 17.76], [3.719, 9.34, 21.882], [0.217, 5.459, 23.362], [1.966, 1.503, 22.986], [3.491, 8.369, 18.151], [7.214, 4.096, 21.892], [5.512, 5.277, 19.132], [1.967, 6.756, 22.99], [8.957, 5.506, 21.411], [7.219, 7.904, 23.417], [8.955, 0.255, 21.399], [0.217, 7.901, 23.413], [3.526, 9.574, 19.785], [0.216, 4.093, 21.888], [6.971, 6.542, 18.406], [1.871, 10.013, 17.632], [7.101, 1.55, 19.664], [5.47, 8.225, 21.602], [5.544, 10.019, 14.639], [1.966, 5.505, 21.407], [9.061, 4.554, 17.558], [0.224, 8.677, 18.067], [7.214, 2.651, 23.415], [7.216, 9.342, 21.883], [8.963, 2.979, 21.599], [8.801, 5.53, 19.295], [8.966, 8.226, 21.598], [0.216, 9.341, 21.884], [7.211, 0.209, 23.357], [0.231, 4.572, 19.594], [7.35, 8.54, 17.804], [0.281, 9.708, 19.801], [8.962, 1.505, 22.985], [5.465, 2.979, 21.601], [2.001, 0.72, 19.321], [5.468, 5.508, 21.409], [3.938, 1.451, 19.227], [9.356, 7.184, 18.326], [-0.0, 3.039, 17.715], [5.293, 4.183, 17.53], [3.718, 0.206, 23.356], [1.968, 2.976, 21.596], [0.217, 2.649, 23.408], [8.824, 0.628, 19.359], [5.464, 0.256, 21.397], [3.717, 7.9, 23.413], [7.227, 4.395, 19.821], [1.967, 8.226, 21.598], [7.304, 9.434, 19.755], [5.468, 6.755, 22.995], [5.124, 2.534, 13.907], [5.735, 3.681, 15.56], [5.465, 1.502, 22.986], [7.093, 5.096, 15.305], [3.629, 4.227, 19.671], [0.209, 0.208, 23.355], [5.616, 0.331, 19.245], [8.444, 0.099, 15.366], [2.107, 5.548, 19.248], [9.064, 9.734, 17.848], [8.038, 7.871, 16.026], [0.103, 1.758, 19.383], [7.214, 5.459, 23.373], [8.966, 6.756, 22.994], [3.714, 2.648, 23.415], [3.717, 4.092, 21.889], [1.964, 0.253, 21.403], [1.683, 5.174, 17.23], [3.717, 5.458, 23.364], [1.615, 7.433, 18.836], [1.588, 6.553, 15.846], [10.324, 5.601, 15.238], [0.495, 3.944, 14.343], [0.22, 2.525, 15.71], [3.974, 6.63, 18.99], [9.13, 1.714, 14.174], [10.252, -0.03, 13.674], [4.502, 1.014, 14.783], [5.35, 8.949, 17.991], [7.321, 2.348, 15.633], [3.807, 2.91, 17.972], [1.614, 1.086, 16.112], [7.203, 9.89, 13.756], [2.71, 0.665, 14.656], [3.054, 7.564, 16.343], [0.41, 8.074, 16.022], [2.158, 6.156, 14.081], [9.493, 8.958, 14.779], [4.608, 1.915, 16.433]]}, "run_times": ["melt and quench of 2 cells with the learned potential PET-MAD, 64 runs (163 atoms): 2,509 to 5,820 s each on 4 vCPUs (AMD EPYC, Intel Xeon).", "r²SCAN relaxation, 128 runs (163 atoms): 96 to 949 s each on 16 vCPUs (AMD EPYC, Intel Xeon).", "HSE06 single point, 4 runs (163 atoms): 372 to 1,101 s each on 16 vCPUs (AMD EPYC, Intel Xeon)."]}